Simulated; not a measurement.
{"formula": "LuPO4", "space_group": "I4_1/amd", "property": "the elastic constants, and the bulk, shear and Young's moduli", "method": {"name": "small strains, starting from the crystal as relaxed in revPBE", "program": "our DFT code", "run_in": "revPBE", "as_run": ["Our DFT code strained the relaxed crystal, in revPBE."], "by_quantity": ["bulk modulus: revPBE, Hill's mean"], "in_general": "The cell is strained slightly along each independent direction, its atoms are relaxed, and the elastic constants are read from the stresses, in the ground state's own method and magnetic order. The moduli are Hill's means for a dense polycrystal at 0 K. They say how a perfect crystal gives at first, and nothing of when it yields or breaks. Our DFT code, VASP or ABINIT gives the forces and stresses, and our own scripts fit the constants to them. Outside our DFT code they also relax the atoms, and they correct VASP's stress for its cutoff."}, "notes": ["Our DFT code strained the relaxed crystal, in revPBE."], "caution": "Some of these results are doubtful; see the notes after them.", "values": {"bulk_modulus_in_GPa": 127, "shear_modulus_in_GPa": 63, "Young's_modulus_in_GPa": 162}, "structure": {"origin_choice": 2, "cell": {"a": 6.951, "c": 6.02}, "sites": [["Lu", "4a", 0, 0.75, 0.125], ["P", "4b", 0, 0.25, 0.375], ["O", "16h", 0, 0.0753, 0.2119]], "relaxed_in": "revPBE", "starting_structure": "a measured one from the Crystallography Open Database"}, "notes_on_the_results": {"notes": ["Elastic constants in GPa (atoms relaxed under strains of about 1%, x along a and y in the plane of a and b): C₁₁ = 223, C₁₂ = 24.9, C₁₃ = 90.7, C₃₃ = 347, C₄₄ = 71.8, C₆₆ = 22.7.", "A polycrystal, by Hill's mean: bulk modulus 127 GPa, shear modulus 62.9 GPa, Young's modulus 162 GPa, Poisson's ratio 0.29. The crystal is so anisotropic that the mean is only a rough guide, since Reuss's and Voigt's bounds put the shear modulus between 53.5 and 72.4 GPa."]}, "run_times": {"this_calculation": ["Our DFT code, revPBE relaxation in a fixed cell for the elastic constants, 4 runs (12 atoms, 5×5×5 k-mesh): from 9 s (4 steps) to 25 s (5 steps) on 4 vCPUs, summing to 62 s."]}}